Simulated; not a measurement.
{"formula": "LaSi3N5", "space_group": "P2_12_12_1", "property": "elastic stiffness", "method": {"name": "r²SCAN, from the stresses under strains of about 1% with the atoms relaxed, at 0 K", "program": "dft", "known_error": "In our tests of r²SCAN on semiconductors and insulators without moments, the bulk modulus was typically 6% from the measured one (167 crystals), and the shear modulus 4%, mostly too high (57)."}, "notes": ["The constants are the independent ones, in Voigt's notation, with x along a and y in the plane of a and b.", "The first three moduli are a polycrystal's, as Hill's means of Reuss's and Voigt's bounds, and they give the sound speeds and the Debye temperature. The hydrostatic bulk modulus is a single crystal's, in the limit of zero pressure. The minimum conductivity is Cahill's estimate of what vibrations alone would carry in the same solid fully disordered, at high temperature, and isn't the crystal's.", "An elastically stable crystal can still have unstable vibrations.", "The remaining notes are on the crystal's structure and ground state.", "The gap in r²SCAN is typically 20 to 30% too narrow, by our tests."], "structure": {"cell": {"a": 4.813, "b": 7.849, "c": 11.308}, "sites": [["La", "4a", 0.0033, 0.0592, 0.1686], ["Si", "4a", 0.0092, 0.1624, 0.8404], ["Si", "4a", 0.0194, 0.2935, 0.5834], ["Si", "4a", 0.0184, 0.4676, 0.0414], ["N", "4a", 0.0387, 0.3421, 0.9218], ["N", "4a", 0.158, 0.2071, 0.7068], ["N", "4a", 0.1673, 0.3896, 0.1667], ["N", "4a", 0.1793, 0.9826, 0.9081], ["N", "4a", 0.1963, 0.6517, 0.9924]], "relaxed_in": "r²SCAN", "starting_structure": "a calculated one from the Materials Project"}, "values": {"bulk_modulus_GPa": 178, "shear_modulus_GPa": 102, "young_modulus_GPa": 257, "poisson_ratio": 0.26, "elastically_stable": true, "elastic_constants_GPa": {"C11": 352, "C12": 117, "C13": 116, "C22": 348, "C23": 119, "C33": 228, "C44": 103, "C55": 98.8, "C66": 127}, "density_g_per_cm3": 4.56, "hydrostatic_bulk_modulus_GPa": 174, "bulk_modulus_bounds_GPa": [174, 181], "shear_modulus_bounds_GPa": [99.9, 104], "universal_anisotropy_index": 0.26, "bulk_over_shear_modulus": 1.74, "young_moduli_along_x_y_z_GPa": [281, 275, 169], "linear_compressibilities_along_x_y_z_per_TPa": [1.41, 1.4, 2.93], "longitudinal_sound_speed_km_per_s": 8.3, "transverse_sound_speed_km_per_s": 4.73, "mean_sound_speed_km_per_s": 5.26, "debye_temperature_K": 686, "minimum_lattice_thermal_conductivity_W_per_m_K": 1.9}, "measured": ["Measured: Poisson's ratio 0.238 (ceramic).", "Measured: Young's modulus 246 GPa (ceramic)."], "ground_state": {"method": "r²SCAN", "program": "dft", "energy_above_hull_meV_per_atom": 0, "magnetic_order": "none"}, "run_times": {"this_property": ["r²SCAN relaxation in a fixed cell for the elastic constants, 7 runs (36 atoms, 48 k-points): from 26 s (4 steps) to 1.8 min (6 steps) on 16 vCPUs, summing to 5.8 min."]}}